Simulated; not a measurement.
{"series": "Core levels after adsorption of SiH2(NEt2)2 on hydroxylated crystalline oxides", "what_changes": "the oxide", "about": "These values are gathered from the members' own records, and the series may have further members that aren't given here. A pair of members is compared in the methods that have both. The methods disagree on it if two put it in opposite orders, each by more than any stated margin, and it's otherwise too close to tell if one is within that margin. Signs are counted likewise. A percentage is null where the mean size is within the margin. Agreement between methods doesn't show that they're right.", "quantities": [{"quantity": "Si 2p3/2 binding energy from the clean face's vacuum level, in eV", "methods_and_checks": ["Plane-wave PAW DFT in VASP 6.6.1, as the difference of total energies with and without a core hole, corrected on a surface for the hole's periodic images. Each functional takes the same structure, which r²SCAN+rVV10 in our DFT code relaxed, mostly from a learned potential's proposal. Each element's binding energies are tied to one measured line, so the functionals' agreement on their size shows little, and it's their changes between members that test them. The runs have a frozen core, and on our test molecules r²SCAN's 2p shifts of Al, Si, P and S were on average 6 to 7% larger than all-electron PySCF's, by up to 0.6 eV, and some metals' were off by as large a share or more. A small shift whose initial- and final-state parts nearly cancel can be off by a larger one. A member with unlike atoms of an element gives the sort that its note names. Unless the quantity names an element, that atom can be of another element from one member to the next, as the one that binds comes first. Outside metals each face has its own zero, its vacuum level, so a change of binding energy between faces includes that of their potentials, and spectra wouldn't show it as it stands. Members can differ in their site and coverage, and their own records have the known errors."], "members": [{"member": "hydroxylated α-Al₂O₃(0001), with 15.3 bridging OH per nm²", "note": "2p3/2 of Si in SiH2(NEt2)2 (which has no bond to the surface), bonded to 2 H and 2 N; its sort is unchecked against measurements", "r²SCAN": 105.34, "HSE06": 105.39, "PBEsol": 105.25}, {"member": "α-cristobalite SiO₂(101) with 4.9 single silanols per nm²", "note": "2p3/2 of Si in SiH2(NEt2)2 (which has no bond to the surface), bonded to 2 H and 2 N; its sort is unchecked against measurements", "r²SCAN": 106.59, "HSE06": 106.64, "PBEsol": 106.5}, {"member": "hydroxylated monoclinic ZrO₂(-111), with 4.5 bridging OH per nm²", "note": "2p3/2 of Si in SiH2(NEt2)2, bonded to 2 H and 2 N, and to O of the surface; its sort is unchecked against measurements", "r²SCAN": 105.72, "HSE06": 105.82, "PBEsol": 105.62}, {"member": "hydroxylated monoclinic HfO₂(-111), with 2.3 terminal OH and 2.3 bridging OH per nm²", "note": "2p3/2 of Si in SiH2(NEt2)2, bonded to 2 H and 2 N, and to O of the surface; its sort is unchecked against measurements", "r²SCAN": 105.7, "HSE06": 105.77, "PBEsol": 105.61}], "agreement": {"margin": 0.1, "all methods": {"on_each_member's_sign": {"agree": 4, "disagree": 0}, "on_each_pair's_order": {"agree": 5, "disagree": 0, "too_close_to_tell": 1}}, "HSE06 against r²SCAN": {"on_each_member's_sign": {"agree": 4, "disagree": 0}, "on_each_pair's_order": {"agree": 5, "disagree": 0, "too_close_to_tell": 1}, "mean_difference": 0.0675, "mean_absolute_difference_as_percent_of_the_mean_size": 0.1, "mean_absolute_difference_in_changes_between_members_as_percent_of_their_mean_size": 4.5}, "PBEsol against r²SCAN": {"on_each_member's_sign": {"agree": 4, "disagree": 0}, "on_each_pair's_order": {"agree": 5, "disagree": 0, "too_close_to_tell": 1}, "mean_difference": -0.0925, "mean_absolute_difference_as_percent_of_the_mean_size": 0.1, "mean_absolute_difference_in_changes_between_members_as_percent_of_their_mean_size": 0.8}}}, {"quantity": "shift from free SiH2(NEt2)2's Si bonded to 2 H and 2 N, in eV", "methods_and_checks": ["Plane-wave PAW DFT in VASP 6.6.1, as the difference of total energies with and without a core hole, corrected on a surface for the hole's periodic images. Each functional takes the same structure, which r²SCAN+rVV10 in our DFT code relaxed, mostly from a learned potential's proposal. Each element's binding energies are tied to one measured line, so the functionals' agreement on their size shows little, and it's their changes between members that test them. The runs have a frozen core, and on our test molecules r²SCAN's 2p shifts of Al, Si, P and S were on average 6 to 7% larger than all-electron PySCF's, by up to 0.6 eV, and some metals' were off by as large a share or more. A small shift whose initial- and final-state parts nearly cancel can be off by a larger one. A member with unlike atoms of an element gives the sort that its note names. Unless the quantity names an element, that atom can be of another element from one member to the next, as the one that binds comes first. Outside metals each face has its own zero, its vacuum level, so a change of binding energy between faces includes that of their potentials, and spectra wouldn't show it as it stands. Members can differ in their site and coverage, and their own records have the known errors."], "members": [{"member": "hydroxylated α-Al₂O₃(0001), with 15.3 bridging OH per nm²", "note": "2p3/2 of Si in SiH2(NEt2)2 (which has no bond to the surface), bonded to 2 H and 2 N; counted from free SiH2(NEt2)2's Si bonded to 2 H and 2 N; its sort is unchecked against measurements", "r²SCAN": -0.78, "HSE06": -0.77, "PBEsol": -0.81}, {"member": "α-cristobalite SiO₂(101) with 4.9 single silanols per nm²", "note": "2p3/2 of Si in SiH2(NEt2)2 (which has no bond to the surface), bonded to 2 H and 2 N; counted from free SiH2(NEt2)2's Si bonded to 2 H and 2 N; its sort is unchecked against measurements", "r²SCAN": 0.47, "HSE06": 0.48, "PBEsol": 0.44}, {"member": "hydroxylated monoclinic ZrO₂(-111), with 4.5 bridging OH per nm²", "note": "2p3/2 of Si in SiH2(NEt2)2, bonded to 2 H and 2 N, and to O of the surface; counted from free SiH2(NEt2)2's Si bonded to 2 H and 2 N; its sort is unchecked against measurements", "r²SCAN": -0.4, "HSE06": -0.34, "PBEsol": -0.44}, {"member": "hydroxylated monoclinic HfO₂(-111), with 2.3 terminal OH and 2.3 bridging OH per nm²", "note": "2p3/2 of Si in SiH2(NEt2)2, bonded to 2 H and 2 N, and to O of the surface; counted from free SiH2(NEt2)2's Si bonded to 2 H and 2 N; its sort is unchecked against measurements", "r²SCAN": -0.42, "HSE06": -0.39, "PBEsol": -0.45}], "agreement": {"margin": 0.1, "all methods": {"on_each_member's_sign": {"agree": 4, "disagree": 0}, "on_each_pair's_order": {"agree": 5, "disagree": 0, "too_close_to_tell": 1}}, "HSE06 against r²SCAN": {"on_each_member's_sign": {"agree": 4, "disagree": 0}, "on_each_pair's_order": {"agree": 5, "disagree": 0, "too_close_to_tell": 1}, "mean_difference": 0.0275, "mean_absolute_difference_as_percent_of_the_mean_size": 5.3, "mean_absolute_difference_in_changes_between_members_as_percent_of_their_mean_size": 4.5}, "PBEsol against r²SCAN": {"on_each_member's_sign": {"agree": 4, "disagree": 0}, "on_each_pair's_order": {"agree": 5, "disagree": 0, "too_close_to_tell": 1}, "mean_difference": -0.0325, "mean_absolute_difference_as_percent_of_the_mean_size": 6.3, "mean_absolute_difference_in_changes_between_members_as_percent_of_their_mean_size": 0.8}}}, {"quantity": "N 1s binding energy from the clean face's vacuum level, in eV", "methods_and_checks": ["Plane-wave PAW DFT in VASP 6.6.1, as the difference of total energies with and without a core hole, corrected on a surface for the hole's periodic images. Each functional takes the same structure, which r²SCAN+rVV10 in our DFT code relaxed, mostly from a learned potential's proposal. Each element's binding energies are tied to one measured line, so the functionals' agreement on their size shows little, and it's their changes between members that test them. The runs have a frozen core, and on our test molecules r²SCAN's 2p shifts of Al, Si, P and S were on average 6 to 7% larger than all-electron PySCF's, by up to 0.6 eV, and some metals' were off by as large a share or more. A small shift whose initial- and final-state parts nearly cancel can be off by a larger one. A member with unlike atoms of an element gives the sort that its note names. Unless the quantity names an element, that atom can be of another element from one member to the next, as the one that binds comes first. Outside metals each face has its own zero, its vacuum level, so a change of binding energy between faces includes that of their potentials, and spectra wouldn't show it as it stands. Members can differ in their site and coverage, and their own records have the known errors."], "members": [{"member": "hydroxylated α-Al₂O₃(0001), with 15.3 bridging OH per nm²", "note": "1s of N in SiH2(NEt2)2 (which has no bond to the surface), bonded to 2 C and Si; its sort is unchecked against measurements", "r²SCAN": 402.68, "HSE06": 402.71, "PBEsol": 402.8}, {"member": "α-cristobalite SiO₂(101) with 4.9 single silanols per nm²", "note": "1s of N in SiH2(NEt2)2 (which has no bond to the surface), bonded to 2 C and Si; its sort is unchecked against measurements", "r²SCAN": 404.21, "HSE06": 404.25, "PBEsol": 404.35}, {"member": "hydroxylated monoclinic ZrO₂(-111), with 4.5 bridging OH per nm²", "note": "1s of N in SiH2(NEt2)2, bonded to 2 C and Si, and to Zr of the surface; its sort is unchecked against measurements", "r²SCAN": 403.09, "HSE06": 403.17, "PBEsol": 403.25}, {"member": "hydroxylated monoclinic HfO₂(-111), with 2.3 terminal OH and 2.3 bridging OH per nm²", "note": "1s of N in SiH2(NEt2)2, bonded to 2 C and Si, and to Hf of the surface; its sort is unchecked against measurements", "r²SCAN": 402.83, "HSE06": 402.9, "PBEsol": 402.99}], "agreement": {"margin": 0.1, "all methods": {"on_each_member's_sign": {"agree": 4, "disagree": 0}, "on_each_pair's_order": {"agree": 6, "disagree": 0}}, "HSE06 against r²SCAN": {"on_each_member's_sign": {"agree": 4, "disagree": 0}, "on_each_pair's_order": {"agree": 6, "disagree": 0}, "mean_difference": 0.055, "mean_absolute_difference_as_percent_of_the_mean_size": 0.0, "mean_absolute_difference_in_changes_between_members_as_percent_of_their_mean_size": 3.7}, "PBEsol against r²SCAN": {"on_each_member's_sign": {"agree": 4, "disagree": 0}, "on_each_pair's_order": {"agree": 6, "disagree": 0}, "mean_difference": 0.145, "mean_absolute_difference_as_percent_of_the_mean_size": 0.0, "mean_absolute_difference_in_changes_between_members_as_percent_of_their_mean_size": 2.9}}}, {"quantity": "shift from free SiH2(NEt2)2's N bonded to 2 C and Si, in eV", "methods_and_checks": ["Plane-wave PAW DFT in VASP 6.6.1, as the difference of total energies with and without a core hole, corrected on a surface for the hole's periodic images. Each functional takes the same structure, which r²SCAN+rVV10 in our DFT code relaxed, mostly from a learned potential's proposal. Each element's binding energies are tied to one measured line, so the functionals' agreement on their size shows little, and it's their changes between members that test them. The runs have a frozen core, and on our test molecules r²SCAN's 2p shifts of Al, Si, P and S were on average 6 to 7% larger than all-electron PySCF's, by up to 0.6 eV, and some metals' were off by as large a share or more. A small shift whose initial- and final-state parts nearly cancel can be off by a larger one. A member with unlike atoms of an element gives the sort that its note names. Unless the quantity names an element, that atom can be of another element from one member to the next, as the one that binds comes first. Outside metals each face has its own zero, its vacuum level, so a change of binding energy between faces includes that of their potentials, and spectra wouldn't show it as it stands. Members can differ in their site and coverage, and their own records have the known errors."], "members": [{"member": "hydroxylated α-Al₂O₃(0001), with 15.3 bridging OH per nm²", "note": "1s of N in SiH2(NEt2)2 (which has no bond to the surface), bonded to 2 C and Si; counted from free SiH2(NEt2)2's N bonded to 2 C and Si; its sort is unchecked against measurements", "r²SCAN": -0.86, "HSE06": -0.86, "PBEsol": -0.9}, {"member": "α-cristobalite SiO₂(101) with 4.9 single silanols per nm²", "note": "1s of N in SiH2(NEt2)2 (which has no bond to the surface), bonded to 2 C and Si; counted from free SiH2(NEt2)2's N bonded to 2 C and Si; its sort is unchecked against measurements", "r²SCAN": 0.67, "HSE06": 0.68, "PBEsol": 0.65}, {"member": "hydroxylated monoclinic ZrO₂(-111), with 4.5 bridging OH per nm²", "note": "1s of N in SiH2(NEt2)2, bonded to 2 C and Si, and to Zr of the surface; counted from free SiH2(NEt2)2's N bonded to 2 C and Si; its sort is unchecked against measurements", "r²SCAN": -0.47, "HSE06": -0.41, "PBEsol": -0.47}, {"member": "hydroxylated monoclinic HfO₂(-111), with 2.3 terminal OH and 2.3 bridging OH per nm²", "note": "1s of N in SiH2(NEt2)2, bonded to 2 C and Si, and to Hf of the surface; counted from free SiH2(NEt2)2's N bonded to 2 C and Si; its sort is unchecked against measurements", "r²SCAN": -0.71, "HSE06": -0.68, "PBEsol": -0.72}], "agreement": {"margin": 0.1, "all methods": {"on_each_member's_sign": {"agree": 4, "disagree": 0}, "on_each_pair's_order": {"agree": 6, "disagree": 0}}, "HSE06 against r²SCAN": {"on_each_member's_sign": {"agree": 4, "disagree": 0}, "on_each_pair's_order": {"agree": 6, "disagree": 0}, "mean_difference": 0.025, "mean_absolute_difference_as_percent_of_the_mean_size": 3.7, "mean_absolute_difference_in_changes_between_members_as_percent_of_their_mean_size": 4.1}, "PBEsol against r²SCAN": {"on_each_member's_sign": {"agree": 4, "disagree": 0}, "on_each_pair's_order": {"agree": 6, "disagree": 0}, "mean_difference": -0.0175, "mean_absolute_difference_as_percent_of_the_mean_size": 2.6, "mean_absolute_difference_in_changes_between_members_as_percent_of_their_mean_size": 2.7}}}, {"quantity": "C 1s binding energy from the clean face's vacuum level, in eV", "methods_and_checks": ["Plane-wave PAW DFT in VASP 6.6.1, as the difference of total energies with and without a core hole, corrected on a surface for the hole's periodic images. Each functional takes the same structure, which r²SCAN+rVV10 in our DFT code relaxed, mostly from a learned potential's proposal. Each element's binding energies are tied to one measured line, so the functionals' agreement on their size shows little, and it's their changes between members that test them. The runs have a frozen core, and on our test molecules r²SCAN's 2p shifts of Al, Si, P and S were on average 6 to 7% larger than all-electron PySCF's, by up to 0.6 eV, and some metals' were off by as large a share or more. A small shift whose initial- and final-state parts nearly cancel can be off by a larger one. A member with unlike atoms of an element gives the sort that its note names. Unless the quantity names an element, that atom can be of another element from one member to the next, as the one that binds comes first. Outside metals each face has its own zero, its vacuum level, so a change of binding energy between faces includes that of their potentials, and spectra wouldn't show it as it stands. Members can differ in their site and coverage, and their own records have the known errors."], "members": [{"member": "hydroxylated α-Al₂O₃(0001), with 15.3 bridging OH per nm²", "note": "1s of C in SiH2(NEt2)2 (which has no bond to the surface), bonded to 2 H, N and C; its sort is unchecked against measurements", "r²SCAN": 290.08, "HSE06": 290.11, "PBEsol": 290.06}, {"member": "α-cristobalite SiO₂(101) with 4.9 single silanols per nm²", "note": "1s of C in SiH2(NEt2)2 (which has no bond to the surface), bonded to 2 H, N and C; its sort is unchecked against measurements", "r²SCAN": 291.6, "HSE06": 291.64, "PBEsol": 291.59}, {"member": "hydroxylated monoclinic ZrO₂(-111), with 4.5 bridging OH per nm²", "note": "1s of C in SiH2(NEt2)2, bonded to 2 H, N and C; its sort is unchecked against measurements", "r²SCAN": 289.93, "HSE06": 289.98, "PBEsol": 289.95}, {"member": "hydroxylated monoclinic HfO₂(-111), with 2.3 terminal OH and 2.3 bridging OH per nm²", "note": "1s of C in SiH2(NEt2)2, bonded to 2 H, N and C; its sort is unchecked against measurements", "r²SCAN": 290.17, "HSE06": 290.21, "PBEsol": 290.18}], "agreement": {"margin": 0.1, "all methods": {"on_each_member's_sign": {"agree": 4, "disagree": 0}, "on_each_pair's_order": {"agree": 5, "disagree": 0, "too_close_to_tell": 1}}, "HSE06 against r²SCAN": {"on_each_member's_sign": {"agree": 4, "disagree": 0}, "on_each_pair's_order": {"agree": 5, "disagree": 0, "too_close_to_tell": 1}, "mean_difference": 0.04, "mean_absolute_difference_as_percent_of_the_mean_size": 0.0, "mean_absolute_difference_in_changes_between_members_as_percent_of_their_mean_size": 1.2}, "PBEsol against r²SCAN": {"on_each_member's_sign": {"agree": 4, "disagree": 0}, "on_each_pair's_order": {"agree": 5, "disagree": 0, "too_close_to_tell": 1}, "mean_difference": 0.0, "mean_absolute_difference_as_percent_of_the_mean_size": 0.0, "mean_absolute_difference_in_changes_between_members_as_percent_of_their_mean_size": 2.7}}}, {"quantity": "shift from free SiH2(NEt2)2's C bonded to 2 H, N and C, in eV", "methods_and_checks": ["Plane-wave PAW DFT in VASP 6.6.1, as the difference of total energies with and without a core hole, corrected on a surface for the hole's periodic images. Each functional takes the same structure, which r²SCAN+rVV10 in our DFT code relaxed, mostly from a learned potential's proposal. Each element's binding energies are tied to one measured line, so the functionals' agreement on their size shows little, and it's their changes between members that test them. The runs have a frozen core, and on our test molecules r²SCAN's 2p shifts of Al, Si, P and S were on average 6 to 7% larger than all-electron PySCF's, by up to 0.6 eV, and some metals' were off by as large a share or more. A small shift whose initial- and final-state parts nearly cancel can be off by a larger one. A member with unlike atoms of an element gives the sort that its note names. Unless the quantity names an element, that atom can be of another element from one member to the next, as the one that binds comes first. Outside metals each face has its own zero, its vacuum level, so a change of binding energy between faces includes that of their potentials, and spectra wouldn't show it as it stands. Members can differ in their site and coverage, and their own records have the known errors."], "members": [{"member": "hydroxylated α-Al₂O₃(0001), with 15.3 bridging OH per nm²", "note": "1s of C in SiH2(NEt2)2 (which has no bond to the surface), bonded to 2 H, N and C; counted from free SiH2(NEt2)2's C bonded to 2 H, N and C; its sort is unchecked against measurements", "r²SCAN": -1.08, "HSE06": -1.08, "PBEsol": -1.13}, {"member": "α-cristobalite SiO₂(101) with 4.9 single silanols per nm²", "note": "1s of C in SiH2(NEt2)2 (which has no bond to the surface), bonded to 2 H, N and C; counted from free SiH2(NEt2)2's C bonded to 2 H, N and C; its sort is unchecked against measurements", "r²SCAN": 0.44, "HSE06": 0.44, "PBEsol": 0.41}, {"member": "hydroxylated monoclinic ZrO₂(-111), with 4.5 bridging OH per nm²", "note": "1s of C in SiH2(NEt2)2, bonded to 2 H, N and C; counted from free SiH2(NEt2)2's C bonded to 2 H, N and C; its sort is unchecked against measurements", "r²SCAN": -1.23, "HSE06": -1.22, "PBEsol": -1.23}, {"member": "hydroxylated monoclinic HfO₂(-111), with 2.3 terminal OH and 2.3 bridging OH per nm²", "note": "1s of C in SiH2(NEt2)2, bonded to 2 H, N and C; counted from free SiH2(NEt2)2's C bonded to 2 H, N and C; its sort is unchecked against measurements", "r²SCAN": -0.99, "HSE06": -0.99, "PBEsol": -1.0}], "agreement": {"margin": 0.1, "all methods": {"on_each_member's_sign": {"agree": 4, "disagree": 0}, "on_each_pair's_order": {"agree": 4, "disagree": 0, "too_close_to_tell": 2}}, "HSE06 against r²SCAN": {"on_each_member's_sign": {"agree": 4, "disagree": 0}, "on_each_pair's_order": {"agree": 5, "disagree": 0, "too_close_to_tell": 1}, "mean_difference": 0.0025, "mean_absolute_difference_as_percent_of_the_mean_size": 0.3, "mean_absolute_difference_in_changes_between_members_as_percent_of_their_mean_size": 0.6}, "PBEsol against r²SCAN": {"on_each_member's_sign": {"agree": 4, "disagree": 0}, "on_each_pair's_order": {"agree": 4, "disagree": 0, "too_close_to_tell": 2}, "mean_difference": -0.0225, "mean_absolute_difference_as_percent_of_the_mean_size": 2.4, "mean_absolute_difference_in_changes_between_members_as_percent_of_their_mean_size": 3.3}}}, {"quantity": "shift from free SiH2(NEt2)2's C bonded to 3 H and C, in eV", "methods_and_checks": ["Plane-wave PAW DFT in VASP 6.6.1, as the difference of total energies with and without a core hole, corrected on a surface for the hole's periodic images. Each functional takes the same structure, which r²SCAN+rVV10 in our DFT code relaxed, mostly from a learned potential's proposal. Each element's binding energies are tied to one measured line, so the functionals' agreement on their size shows little, and it's their changes between members that test them. The runs have a frozen core, and on our test molecules r²SCAN's 2p shifts of Al, Si, P and S were on average 6 to 7% larger than all-electron PySCF's, by up to 0.6 eV, and some metals' were off by as large a share or more. A small shift whose initial- and final-state parts nearly cancel can be off by a larger one. A member with unlike atoms of an element gives the sort that its note names. Unless the quantity names an element, that atom can be of another element from one member to the next, as the one that binds comes first. Outside metals each face has its own zero, its vacuum level, so a change of binding energy between faces includes that of their potentials, and spectra wouldn't show it as it stands. Members can differ in their site and coverage, and their own records have the known errors."], "members": [{"member": "hydroxylated α-Al₂O₃(0001), with 15.3 bridging OH per nm²", "note": "1s of C in SiH2(NEt2)2 (which has no bond to the surface), bonded to 3 H and C; counted from free SiH2(NEt2)2's C bonded to 3 H and C; its sort is unchecked against measurements", "r²SCAN": -0.96, "HSE06": -0.95, "PBEsol": -1.01}, {"member": "α-cristobalite SiO₂(101) with 4.9 single silanols per nm²", "note": "1s of C in SiH2(NEt2)2 (which has no bond to the surface), bonded to 3 H and C; counted from free SiH2(NEt2)2's C bonded to 3 H and C; its sort is unchecked against measurements", "r²SCAN": 0.37, "HSE06": 0.37, "PBEsol": 0.34}, {"member": "hydroxylated monoclinic ZrO₂(-111), with 4.5 bridging OH per nm²", "note": "1s of C in SiH2(NEt2)2, bonded to 3 H and C; counted from free SiH2(NEt2)2's C bonded to 3 H and C; its sort is unchecked against measurements", "r²SCAN": -0.63, "HSE06": -0.62, "PBEsol": -0.64}, {"member": "hydroxylated monoclinic HfO₂(-111), with 2.3 terminal OH and 2.3 bridging OH per nm²", "note": "1s of C in SiH2(NEt2)2, bonded to 3 H and C; counted from free SiH2(NEt2)2's C bonded to 3 H and C; its sort is unchecked against measurements", "r²SCAN": -0.72, "HSE06": -0.71, "PBEsol": -0.75}], "agreement": {"margin": 0.1, "all methods": {"on_each_member's_sign": {"agree": 4, "disagree": 0}, "on_each_pair's_order": {"agree": 5, "disagree": 0, "too_close_to_tell": 1}}, "HSE06 against r²SCAN": {"on_each_member's_sign": {"agree": 4, "disagree": 0}, "on_each_pair's_order": {"agree": 5, "disagree": 0, "too_close_to_tell": 1}, "mean_difference": 0.0075, "mean_absolute_difference_as_percent_of_the_mean_size": 1.1, "mean_absolute_difference_in_changes_between_members_as_percent_of_their_mean_size": 0.7}, "PBEsol against r²SCAN": {"on_each_member's_sign": {"agree": 4, "disagree": 0}, "on_each_pair's_order": {"agree": 5, "disagree": 0, "too_close_to_tell": 1}, "mean_difference": -0.03, "mean_absolute_difference_as_percent_of_the_mean_size": 4.5, "mean_absolute_difference_in_changes_between_members_as_percent_of_their_mean_size": 2.9}}}, {"quantity": "shift from the substrate's own line, of a surface atom that the species has changed, in eV", "methods_and_checks": ["Plane-wave PAW DFT in VASP 6.6.1, as the difference of total energies with and without a core hole, corrected on a surface for the hole's periodic images. Each functional takes the same structure, which r²SCAN+rVV10 in our DFT code relaxed, mostly from a learned potential's proposal. Each element's binding energies are tied to one measured line, so the functionals' agreement on their size shows little, and it's their changes between members that test them. The runs have a frozen core, and on our test molecules r²SCAN's 2p shifts of Al, Si, P and S were on average 6 to 7% larger than all-electron PySCF's, by up to 0.6 eV, and some metals' were off by as large a share or more. A small shift whose initial- and final-state parts nearly cancel can be off by a larger one. A member with unlike atoms of an element gives the sort that its note names. Unless the quantity names an element, that atom can be of another element from one member to the next, as the one that binds comes first. Outside metals each face has its own zero, its vacuum level, so a change of binding energy between faces includes that of their potentials, and spectra wouldn't show it as it stands. Members can differ in their site and coverage, and their own records have the known errors."], "members": [{"member": "hydroxylated monoclinic ZrO₂(-111), with 4.5 bridging OH per nm²", "note": "3d5/2 of surface Zr bonded to 6 O, and to N of the species; its sort is unchecked against measurements", "r²SCAN": -0.2, "HSE06": -0.19, "PBEsol": -0.18}, {"member": "hydroxylated monoclinic HfO₂(-111), with 2.3 terminal OH and 2.3 bridging OH per nm²", "note": "4f7/2 of surface Hf bonded to 6 O, and to N of the species; its sort is unchecked against measurements", "r²SCAN": 0.02, "HSE06": 0.03, "PBEsol": 0.02}], "agreement": {"margin": 0.1, "all methods": {"on_each_member's_sign": {"agree": 1, "disagree": 0, "too_close_to_tell": 1}, "on_each_pair's_order": {"agree": 1, "disagree": 0}}, "HSE06 against r²SCAN": {"on_each_member's_sign": {"agree": 1, "disagree": 0, "too_close_to_tell": 1}, "on_each_pair's_order": {"agree": 1, "disagree": 0}, "mean_difference": 0.01, "mean_absolute_difference_as_percent_of_the_mean_size": 9.1, "mean_absolute_difference_in_changes_between_members_as_percent_of_their_mean_size": 0.0}, "PBEsol against r²SCAN": {"on_each_member's_sign": {"agree": 1, "disagree": 0, "too_close_to_tell": 1}, "on_each_pair's_order": {"agree": 1, "disagree": 0}, "mean_difference": 0.01, "mean_absolute_difference_as_percent_of_the_mean_size": 9.1, "mean_absolute_difference_in_changes_between_members_as_percent_of_their_mean_size": 9.1}}}]}